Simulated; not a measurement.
{"material": "amorphous SiO₂/largely crystalline HfO₂ with an oxide layer of 50% Dy and 50% P", "family": "dipole layers between amorphous silica and largely crystalline hafnia", "design": {"dopant": "Dy", "codopant": "P", "share": 50}, "added_cations_1e14_per_cm2": {"Dy": 3.63, "P": 3.63}, "method": "Learned potentials made this structure. NEP89 quenched the two films, and PET-MAD relaxed them, and then, with every mass set to 25 u, melted the middle of the stack at 5000 K, held it at 3200 K for 4.5 ps, cooled it to 1400 K in 9 ps and then to 100 K, and relaxed it. r²SCAN in our DFT code at 500 eV (PAW, Γ point, dipole correction) then relaxed it for up to 12 steps, towards 0.12 eV/Å. Atoms tagged 0 stayed where the potentials put them, and those tagged 2 moved as one body. The undoped stacks' and crystalline oxides' values were calculated beforehand in our DFT code, with the same PAW files. A threshold shift is the vacuum step of a blank, which is the same stack with a layer of HfO₂, less this stack's. The learned potential is poor for open 4f shells, so it melted Y in place of Dy, and only the DFT relaxation tells the two apart. There Dy is trivalent, with its 4f electrons held in the core, so their levels are left out of the gap. In trials with P alone, no chain of bonds joined the silica to the hafnia in 3 of 16 cells. The shift of such a cell is that of two separate faces with the oxide between them, and not of a bonded gate stack.", "check_against_measurements": "This method missed its check: for six elements, differences between mean shifts were 0.32 V off, where 0.25 was allowed and predicting no change gives 0.44. That supports a large change's direction, and not its size. The other quantities are unchecked. Measured with Dy alone, in other stacks: about −0.25 V from a 1 nm cap, of which an unknown share reached the interface (Van Elshocht et al., Journal of Vacuum Science and Technology B 27, 209, 2009). No measured shift was compared for P.", "limits": "There is no silicon channel, gate metal or fixed charge, and the layer was put at the interface by hand. The potentials have no explicit long-range electrostatics. PET-MAD's energies favour large dipoles more than r²SCAN's do, so it probably exaggerates differences between layers. The slab's free faces can set its gap. The melt's height is fixed by an assumed volume for each oxide, which the added thickness mostly repeats.", "note": "This is one small glass. Its step scatters from glass to glass by 0.6 to 1.2 V, depending on the layer, so only the mean of many is a prediction. A state's shares are as our DFT code divides it among the atoms, and another division would give other shares.", "caution": "Some of these results are doubtful; see the notes after them.", "zero_of_the_shifts": "The blank only adds HfO₂ to HfO₂, which should shift nothing, yet its vacuum step lies 0.26 ± 0.05 V from that of the stack with no layer, for an unknown cause. So the zero of these shifts is unsure by about that much, and those from the blank were mostly more negative than the measured ones. This layer's mean shift is negative from the blank and positive from the stack with no layer, so the calculation doesn't show which way it moves a threshold.", "threshold_shift_of_all_cells_V": {"mean": -0.204, "standard_error": 0.08, "cells": 128, "mean_from_the_stack_with_no_layer": 0.061}, "r2SCAN": {"vacuum_step_hafnia_less_silica_eV": -1.914, "slab_gap_eV": 3.878, "highest_filled_state_shares": {"O": 0.96, "Si": 0.04, "Hf": 0.0, "Dy": 0.0, "P": 0.0}, "lowest_empty_state_shares": {"O": 0.39, "Si": 0.0, "Hf": 0.61, "Dy": 0.0, "P": 0.0}, "threshold_shift_V": 0.563, "largest_force_left_eV_per_angstrom": 0.062, "dopants": {"Dy": {"effective_coordination_number": 4.92, "oxygen_bond_angstrom": 2.229, "share_of_its_oxygens_on_Si": 0.1, "share_of_its_oxygens_on_Hf": 0.5}, "P": {"effective_coordination_number": 3.93, "oxygen_bond_angstrom": 1.536, "share_of_its_oxygens_on_Si": 0.0, "share_of_its_oxygens_on_Hf": 0.5}}, "Si_O_Si_bridges": 48, "oxygens_on_one_Si": 1, "O_O_bonds": 0}, "structure_from_the_learned_potentials": {"cell_angstrom": [10.5, 10.5, 30.0], "elements": "O O O O Si O O Si O Si O Si O O O O O Si Si O O Si Si Si O Si O O O Si O O O Si Si O O O Si O Si O O Si O Si O O Si O O O O O Si O O O O O O Si O Si Si O O O Si O O Si O O Hf O O O O O Hf O Hf Hf O O O Hf Hf O Hf Hf O O Hf Hf O O O O O O O O O Hf O O Hf Hf O O O O O O O Hf O O O Hf Hf Hf O Hf Hf O O O Hf O O O Hf O O O Hf O Hf O Hf O O O O O Dy Dy O P Dy O O O O P O P O O O O O P O Dy", "tags": "111010101100111010101010011111110101000001110000000000011001110011110001112212122212112122222111111122121221212212112121112111222212211221112122111111111111111111111111", "positions_angstrom": [[2.382, 5.97, 11.648], [7.587, 8.38, 9.679], [9.821, 2.477, 12.18], [5.884, 2.443, 5.663], [0.662, 1.765, 11.623], [0.564, 1.267, 5.578], [7.16, 1.915, 12.11], [8.22, 1.629, 8.463], [8.716, 6.057, 9.635], [3.558, 5.382, 10.699], [4.979, 0.571, 7.429], [3.121, 4.092, 7.846], [3.949, 9.083, 14.427], [7.841, 7.136, 11.896], [1.162, 8.338, 12.333], [8.508, 2.124, 5.424], [9.18, 9.392, 11.511], [9.2, 8.319, 6.04], [1.389, 8.536, 9.144], [8.0, 7.351, 5.434], [5.775, 0.981, 9.987], [5.835, 0.018, 8.682], [7.763, 8.661, 11.27], [1.862, 1.843, 8.94], [3.276, 1.653, 5.794], [4.308, 7.755, 9.252], [8.468, 2.163, 9.95], [3.078, 4.962, 9.21], [10.23, 5.972, 11.933], [1.123, 6.648, 12.461], [8.15, 4.388, 11.543], [0.266, 7.818, 10.079], [7.012, 6.582, 7.711], [8.756, 5.895, 11.262], [3.934, 6.487, 6.333], [2.867, 8.258, 9.74], [9.583, 1.3, 7.66], [5.411, 6.386, 5.639], [4.66, 1.943, 6.613], [0.157, 7.94, 5.391], [6.974, 6.236, 6.11], [1.005, 9.975, 9.849], [3.199, 1.864, 9.898], [8.387, 2.781, 11.446], [1.915, 0.639, 7.849], [9.534, 1.0, 6.056], [1.792, 3.168, 7.978], [2.84, 7.321, 5.474], [8.152, 7.243, 8.672], [7.395, 0.229, 8.275], [2.162, 9.77, 5.588], [4.149, 7.168, 7.775], [7.429, 4.682, 5.792], [3.195, 5.057, 6.558], [1.643, 8.293, 5.971], [4.584, 1.315, 12.153], [4.672, 6.572, 10.359], [9.048, 9.944, 5.789], [7.467, 2.858, 7.705], [3.185, 7.306, 16.065], [4.069, 3.948, 11.374], [6.085, 0.816, 11.563], [4.41, 3.12, 7.702], [1.981, 0.748, 6.203], [3.548, 2.395, 11.402], [0.677, 2.039, 10.032], [5.252, 9.069, 9.102], [0.682, 0.21, 12.118], [7.337, 3.072, 6.097], [9.196, 7.953, 7.643], [1.437, 8.235, 7.568], [0.273, 9.228, 11.182], [7.597, 0.581, 20.717], [0.382, 8.696, 20.838], [2.268, 0.436, 24.181], [0.516, 6.835, 24.605], [9.0, 0.512, 18.721], [2.271, 9.683, 22.597], [5.939, 9.206, 19.191], [5.769, 9.69, 22.593], [9.267, 0.438, 24.179], [5.768, 7.164, 22.794], [8.972, 9.584, 20.373], [5.768, 0.44, 24.178], [9.325, 3.391, 19.182], [9.054, 8.395, 18.82], [5.768, 1.914, 22.788], [7.74, 2.102, 19.291], [7.519, 8.277, 23.077], [7.519, 4.395, 24.55], [5.768, 5.69, 24.182], [0.52, 3.023, 23.079], [4.019, 4.394, 24.554], [0.983, 2.864, 20.878], [0.719, 7.494, 15.711], [1.663, 10.339, 17.053], [6.607, 4.107, 18.589], [5.102, 5.091, 16.867], [2.12, 1.288, 15.281], [0.835, 6.005, 17.242], [0.518, 4.393, 24.55], [9.269, 7.158, 22.784], [1.582, 0.149, 19.186], [7.521, 6.837, 24.604], [7.521, 8.352, 21.039], [7.519, 3.027, 23.076], [2.268, 7.156, 22.791], [1.217, 6.44, 14.054], [4.017, 8.275, 23.081], [8.998, 4.896, 20.47], [7.519, 9.645, 24.552], [0.517, 9.642, 24.548], [7.555, 3.284, 20.996], [2.268, 1.906, 22.789], [3.582, 0.547, 20.546], [4.23, 8.489, 20.992], [4.016, 6.836, 24.609], [5.673, 4.106, 20.484], [9.269, 1.909, 22.789], [0.405, 5.746, 20.607], [3.835, 3.296, 20.967], [2.415, 5.299, 20.574], [4.018, 3.026, 23.079], [5.91, 7.36, 20.151], [1.218, 9.368, 15.207], [2.362, 9.262, 20.426], [2.268, 5.686, 24.182], [5.768, 4.442, 22.595], [4.018, 1.586, 24.605], [4.02, 9.644, 24.554], [2.393, 2.151, 19.774], [7.517, 1.587, 24.602], [9.266, 9.686, 22.594], [2.503, 4.214, 18.942], [5.562, 0.057, 20.548], [9.269, 4.436, 22.593], [0.518, 1.584, 24.608], [9.315, 7.435, 15.794], [0.241, 7.176, 18.942], [5.735, 1.941, 19.622], [9.268, 5.689, 24.176], [7.126, 5.748, 20.676], [0.519, 8.272, 23.076], [2.27, 4.435, 22.598], [2.128, 2.254, 12.254], [8.265, 2.149, 17.139], [10.355, 0.787, 16.646], [8.062, 10.212, 16.496], [2.97, 5.283, 16.982], [7.663, 8.108, 16.94], [4.5, 5.792, 20.311], [2.136, 2.561, 16.154], [2.308, 10.236, 13.65], [3.578, 9.639, 16.849], [7.61, 5.212, 16.558], [3.282, 3.475, 15.808], [2.263, 7.242, 19.683], [4.127, 8.548, 15.862], [5.578, 8.228, 16.136], [8.938, 0.745, 17.137], [0.847, 3.38, 16.19], [9.19, 5.877, 18.728], [2.326, 1.896, 17.591], [0.957, 8.559, 17.613], [6.437, 6.621, 18.268], [6.436, 5.235, 17.515], [6.624, 9.764, 11.798], [9.611, 4.367, 17.199]]}, "structure_after_r2SCAN": {"cell_angstrom": [10.5, 10.5, 30.0], "elements": "O O O O Si O O Si O Si O Si O O O O O Si Si O O Si Si Si O Si O O O Si O O O Si Si O O O Si O Si O O Si O Si O O Si O O O O O Si O O O O O O Si O Si Si O O O Si O O Si O O Hf O O O O O Hf O Hf Hf O O O Hf Hf O Hf Hf O O Hf Hf O O O O O O O O O Hf O O Hf Hf O O O O O O O Hf O O O Hf Hf Hf O Hf Hf O O O Hf O O O Hf O O O Hf O Hf O Hf O O O O O Dy Dy O P Dy O O O O P O P O O O O O P O Dy", "tags": "111010101100111010101010011111110101000001110000000000011001110011110001112212122212112122222111111122121221212212112121112111222212211221112122111111111111111111111111", "positions_angstrom": [[2.368, 5.947, 11.56], [7.592, 8.377, 9.68], [9.814, 2.44, 12.18], [5.884, 2.443, 5.663], [0.66, 1.736, 11.618], [0.564, 1.267, 5.578], [7.146, 1.898, 12.11], [8.22, 1.629, 8.463], [8.7, 6.047, 9.631], [3.584, 5.366, 10.678], [4.979, 0.571, 7.429], [3.121, 4.092, 7.846], [4.061, 8.873, 14.2], [7.813, 7.11, 11.891], [1.162, 8.29, 12.303], [8.508, 2.124, 5.424], [9.176, 9.351, 11.526], [9.2, 8.319, 6.04], [1.386, 8.521, 9.14], [8.0, 7.351, 5.434], [5.772, 0.977, 9.989], [5.835, 0.018, 8.682], [7.75, 8.639, 11.275], [1.862, 1.843, 8.94], [3.276, 1.653, 5.794], [4.31, 7.758, 9.248], [8.465, 2.145, 9.955], [3.094, 4.955, 9.2], [10.206, 5.946, 11.912], [1.124, 6.597, 12.389], [8.139, 4.362, 11.543], [0.278, 7.777, 10.068], [7.012, 6.582, 7.711], [8.727, 5.872, 11.255], [3.934, 6.487, 6.333], [2.876, 8.283, 9.736], [9.583, 1.3, 7.66], [5.411, 6.386, 5.639], [4.66, 1.943, 6.613], [0.157, 7.94, 5.391], [6.974, 6.236, 6.11], [0.966, 9.952, 9.827], [3.198, 1.859, 9.896], [8.38, 2.756, 11.45], [1.915, 0.639, 7.849], [9.534, 1.0, 6.056], [1.792, 3.168, 7.978], [2.84, 7.321, 5.474], [8.152, 7.243, 8.672], [7.395, 0.229, 8.275], [2.162, 9.77, 5.588], [4.149, 7.168, 7.775], [7.429, 4.682, 5.792], [3.195, 5.057, 6.558], [1.643, 8.293, 5.971], [4.562, 1.281, 12.142], [4.682, 6.572, 10.35], [9.048, 9.944, 5.789], [7.467, 2.858, 7.705], [3.332, 7.138, 15.897], [4.083, 3.936, 11.368], [6.074, 0.799, 11.564], [4.41, 3.12, 7.702], [1.981, 0.748, 6.203], [3.541, 2.39, 11.399], [0.671, 2.018, 10.026], [5.261, 9.064, 9.095], [0.698, 0.174, 12.095], [7.337, 3.072, 6.097], [9.196, 7.953, 7.643], [1.437, 8.235, 7.568], [0.259, 9.194, 11.163], [7.815, 0.416, 20.552], [0.6, 8.525, 20.648], [2.492, 0.237, 23.998], [0.74, 6.636, 24.423], [9.227, 0.362, 18.553], [2.496, 9.484, 22.414], [6.184, 9.033, 19.013], [5.993, 9.491, 22.411], [9.492, 0.238, 23.996], [5.993, 6.964, 22.612], [9.185, 9.423, 20.19], [5.992, 0.241, 23.995], [9.533, 3.25, 19.003], [9.244, 8.247, 18.642], [5.992, 1.714, 22.605], [7.953, 1.942, 19.114], [7.744, 8.078, 22.894], [7.743, 4.195, 24.368], [5.992, 5.49, 23.999], [0.744, 2.823, 22.896], [4.244, 4.194, 24.371], [1.203, 2.65, 20.695], [0.831, 7.37, 15.587], [1.844, 10.19, 16.871], [6.832, 3.953, 18.421], [5.224, 4.882, 16.779], [2.238, 1.145, 15.079], [0.96, 5.848, 17.076], [0.743, 4.193, 24.368], [9.493, 6.959, 22.602], [1.796, 0.002, 19.011], [7.746, 6.638, 24.421], [7.745, 8.179, 20.865], [7.744, 2.828, 22.894], [2.493, 6.956, 22.608], [1.294, 6.302, 13.958], [4.242, 8.076, 22.898], [9.199, 4.733, 20.296], [7.743, 9.445, 24.369], [0.741, 9.443, 24.365], [7.768, 3.114, 20.819], [2.493, 1.706, 22.607], [3.808, 0.358, 20.353], [4.447, 8.308, 20.814], [4.241, 6.636, 24.426], [5.876, 3.924, 20.307], [9.494, 1.709, 22.607], [0.608, 5.57, 20.429], [4.046, 3.102, 20.784], [2.625, 5.128, 20.389], [4.242, 2.827, 22.896], [6.114, 7.179, 20.0], [1.381, 9.218, 15.059], [2.578, 9.083, 20.224], [2.492, 5.487, 24.0], [5.992, 4.242, 22.413], [4.242, 1.386, 24.422], [4.244, 9.445, 24.372], [2.606, 1.974, 19.572], [7.742, 1.388, 24.42], [9.49, 9.487, 22.411], [2.7, 4.052, 18.757], [5.789, -0.116, 20.368], [9.494, 4.236, 22.41], [0.743, 1.384, 24.426], [9.436, 7.333, 15.668], [0.421, 7.015, 18.777], [5.956, 1.769, 19.438], [9.492, 5.489, 23.994], [7.318, 5.575, 20.52], [0.744, 8.073, 22.894], [2.495, 4.235, 22.415], [2.116, 2.261, 12.231], [8.464, 2.0, 16.977], [10.505, 0.586, 16.434], [8.171, 10.072, 16.389], [3.094, 5.116, 16.777], [7.769, 7.969, 16.806], [4.701, 5.61, 20.165], [2.265, 2.414, 15.948], [2.425, 10.086, 13.478], [3.744, 9.488, 16.614], [7.729, 5.096, 16.375], [3.381, 3.342, 15.554], [2.473, 7.057, 19.489], [4.27, 8.37, 15.641], [5.722, 8.049, 15.912], [9.109, 0.582, 16.971], [0.971, 3.214, 16.05], [9.339, 5.741, 18.576], [2.516, 1.745, 17.374], [1.156, 8.414, 17.479], [6.568, 6.456, 18.115], [6.582, 5.074, 17.358], [6.608, 9.745, 11.79], [9.731, 4.241, 17.02]]}, "notes_on_the_results": {"known_limit": "Where our DFT code holds a lanthanide's 4f shell in the core, it uses pslibrary's PAW files with an added f projector. That projector was set by agreement with VASP, so a repeat in VASP isn't wholly independent. "}, "run_times": ["melt and quench of 2 cells with the learned potential PET-MAD, 64 runs (168 atoms): 2,572 to 6,268 s each on 4 vCPUs (AMD EPYC, Intel Xeon).", "r²SCAN relaxation in our DFT code, 128 runs (168 atoms): 143 to 1,090 s each on 16 vCPUs (AMD EPYC, Intel Xeon).", "HSE06 single point in our DFT code, 4 runs (168 atoms): 658 to 1,428 s each on 16 vCPUs (AMD EPYC, Intel Xeon)."]}